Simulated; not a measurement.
{"formula": "CuPt2S4", "space_group": "P2/m", "property": "point defect", "of": {"defect": "Br on S's site", "site": ["S", "2m", 0.2468, 0, 0.755]}, "method": {"name": "r²SCAN supercell at one k-point, searched from several starting structures in PBEsol, corrected for its size, and set against HSE06's band edges", "program": "VASP 6.6.1, with our DFT code for the band edges and the permittivity, and pydefect 0.10.1 for the correction", "known_error": "Twenty donors' levels were 0.15 eV from measured ones on average, but the seven deeper than 0.1 eV were 0.4 off and the worst 1.4; formation energies were 0.5 eV off for Schottky and Frenkel pairs, nearly all in halides, and a like calculation of neutral oxygen vacancies was 0.8 eV off."}, "notes": ["Br₂ is taken as no richer than at 1000 K and 1 bar, and all else is at 0 K.", "Only the nearest neighbours are listed, so longer bonds may be left out.", "The remaining notes are on the crystal's structure and ground state.", "r²SCAN puts Cu's and Ag's filled d levels too high, so such a compound's gap is typically 0.6 to 1.1 eV too narrow, and can close."], "values": {"host_band_gap_eV": 0.9, "stable_charges": [1, 0], "transition_levels": [{"charges": "+1/0", "above_valence_band_eV": 0.87, "below_conduction_band_eV": 0.03}], "formation_energy_with_fermi_level_at_valence_band_top_eV": {"+1": 0.73, "0": 1.61, "-1": 2.75}, "formation_energy_with_fermi_level_in_mid_gap_eV": 1.18, "growth_for_these_energies": {"favours_the_defect": "most", "chemical_potentials_from_elements_at_0_K_eV": {"Br": -1.08, "S": -0.31}, "in_equilibrium_with": ["Br₂ gas at 1000 K and 1 bar", "solid PtS from the Materials Project", "solid CuS from our own calculations"]}, "unpaired_electrons": {"+1": 0, "0": 1}}, "structure": {"cell": {"a": 6.23, "b": 6.931, "c": 6.417, "beta": 115.22}, "sites": [["Cu", "2m", 0.1612, 0, 0.3577], ["Pt", "1b", 0, 0.5, 0], ["Pt", "1h", 0.5, 0.5, 0.5], ["Pt", "2j", 0.5, 0.2484, 0], ["S", "2m", 0.2468, 0, 0.755], ["S", "2n", 0.2366, 0.5, 0.783], ["S", "4o", 0.2834, 0.2676, 0.2308]], "relaxed_in": "r²SCAN", "starting_structure": "a calculated one from the Materials Project"}, "ground_state": {"method": "r²SCAN", "program": "our DFT code", "energy_above_hull_meV_per_atom": 0, "magnetic_order": "none"}, "notes_on_the_results": {"notes": ["Charges from +1 to −1 were calculated, in a supercell of 56 atoms whose images lie 9.7 Å apart. There, at one mean-value k-point, away from Γ, VASP relaxed 13 defect structures with PBEsol, and then, with r²SCAN, the best at each charge that the defect held. A relaxation stops, often at its first step in the second functional, once it is predicted to gain under 4 meV more in the first or 8 meV in the second, and that gain is counted. One that runs out of steps may have up to 50 meV left. The size correction (after Kumagai and Oba) uses a static permittivity of 14 to 25 by axis. Of three sites it is on the one that is lowest at a charge of +1, by 0.30 and 0.74 eV in PBEsol. Its other charges were started only there, and on another site its levels may differ.", "Aligned by the mean electrostatic potential, HSE06's valence-band top lies 0.53 eV below r²SCAN's, and its conduction-band bottom 0.11 eV above r²SCAN's, whose gap is 0.26 eV with the supercell's settings. These values leave out spin–orbit coupling, which widens the ground state's gap by 0.07 eV. Unless it is said below, a deep level stays put while those edges move, so its depth changes by that edge's shift.", "No negative state was found to be stable in the gap (though the crossing (0/−1) lies only 0.24 eV inside the conduction band).", "At a charge of +1, it has 2 Pt at 2.54 Å and 2 Cu at 2.70 to 2.79 Å, where S had 2 Cu at 2.33 to 2.37 Å and 2 Pt at 2.41 Å. At a charge of 0, with one unpaired electron and 65% of the atoms' spin on one Pt and one S, it has 2 Pt at 2.54 to 2.75 Å and 2 Cu at 2.59 to 2.67 Å, where S had 2 Cu at 2.33 to 2.37 Å and 2 Pt at 2.41 Å."]}, "run_times": {"this_property": ["Our DFT code, r²SCAN single point (14 atoms, 40 k-points): 9 s on 4 vCPUs (AMD EPYC).", "Our DFT code, HSE06 single point with band energies (14 atoms, 72 k-points, bands at 6 k-points): 4.0 min on 16 vCPUs (AMD EPYC).", "Our DFT code, HSE06 single point (14 atoms, 72 k-points): 3.0 min on 16 vCPUs (AMD EPYC).", "Our DFT code, r²SCAN single point with band energies (14 atoms, 90 k-points, bands at 4 k-points): 18 s on 4 vCPUs (AMD EPYC).", "Our DFT code, r²SCAN DFPT Γ-point phonons, permittivity and Born charges with their ground state (14 atoms, 168 k-points, further k-points of its own for the field's response): 4.8 min on 16 vCPUs (AMD EPYC).", "pydefect, finite-size charge corrections, 13 runs: 2 to 4 s each on 4 vCPUs, summing to 30 s.", "Its runs, timed or not, include those on the perfect crystal, and any on an element, but not those behind its hull of competing phases."]}}